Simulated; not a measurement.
{"fragment": "SiH3SiH2", "formula": "Si2H5", "covered_by": "Cl*, 12 in the cell, or 8.9 a nm²", "face": "Mo₃Si(110)", "about": "Part of a network of reactions for the thermal atomic layer deposition of Mo3Si on itself. The slab was cut from the crystal at rev-vdW-DF2's lattice (a = 4.891 Å), and is 6.7 Å thick, with its lowest 44% of atoms held and Si outermost. In rev-vdW-DF2 it had the lowest surface energy of 15 endings of 5 low-index faces that aren't polar, each in its smallest cell, at chemical potentials midway between those of the film's equilibria with its two neighbouring solids. In rev-vdW-DF2's tests of this slab with Cl, CO and an adatom, a finer k-mesh than the energies' moved an energy of adsorption by up to 0.008 eV (0.5%), a wider cell (where the site was the same) by 0.005 eV (0.3%), and more held layers by 0.05 eV (3.1%), where the percentages are of those energies' mean size.", "method": "Plane-wave PAW DFT in our DFT code. rev-vdW-DF2 made the structures and vibrations, from starts that learned potentials proposed, and r²SCAN+rVV10, optB88-vdW and RPBE are single points on those structures. optB88-vdW is close kin to rev-vdW-DF2, so their agreement shows little. RPBE has no dispersion, so it binds large fragments too weakly, to the slab and to each other. A star marks what is adsorbed. Energies are electronic, with no zero-point energy unless they say so. PET-MAD ran with D3 dispersion. The slab is Mo48Si24, with its lowest 32 atoms held, in a cell of 1.35 nm² by 25 Å, with a dipole correction. Its k-mesh is 2×2 shifted for structures and 3×3 shifted for energies, which are extrapolated from a Gaussian smearing of 0.2 eV. Each energy had a search for lower electronic states. rev-vdW-DF2's also tested for a magnet, and the other methods have spin only where it found one. In a bond or a structure the slab's atoms are marked (s) and the layer's (l), and z is from the slab's highest atom under the layer alone. Atoms count as bonded within 1.22 times the sum of their covalent radii plus 0.1 Å, and hollows of different stacking aren't told apart. Wavenumbers are with the slab held still, so by the reduced mass the stretch of a bond to one of its atoms is too low, by up to about half where that atom is much the lighter. The layer is held still too, so the stretch of a heavy atom's bond to one of its light atoms can be several times too low. The layer's copies are spectators, and whatever the equation names is added to them. Every structure has that same count, which stay whole on the slab but are arranged anew, and its energy is taken against the layer alone, as its own search arranged it, which needn't be the lowest way. What is added can squeeze the spectators into the rest of a small cell, which can cost more than on a wide face at this coverage. Only a metal atom that is added, bare or in a complex, may bond to spectators, and not if one of its ligands is their like. Any other bond to one counts as another species, and so as another step. Whether such a layer would form, or last at a process's temperature, isn't tested here.", "the_layer_alone_in_rev-vdW-DF2": {"copies_by_their_bonds": {"Cl to 1 Mo": 4, "Cl to 1 Si": 4, "Cl to 1 Mo and 1 Si": 4}}, "known_errors": ["Against 9 binding energies of H, O and small molecules on Ru, Rh and Ir, derived from measurements, the mean absolute error was 0.33 eV (29% of the mean size) in rev-vdW-DF2, 0.49 (43%) in r²SCAN+rVV10, 0.33 (29%) in optB88-vdW and 0.29 (25%) in RPBE. In rev-vdW-DF2, all of them were too strong. RPBE's error is mostly that of NH₃ and two alkanes, which it binds too weakly or not at all. In rev-vdW-DF2, 7 differences between them of over 0.2 eV (0.61 on average) were 25% off, and 100% had the right sign. So rev-vdW-DF2 missed our pass mark (0.2 eV and 25%, with differences under 50% off and 85% right in sign). Trends between faces are barely tested. No measured case had a halogen, a precursor or a large ligand, or was on Mo or a compound.", "That check is of clean faces. Among spectators only two values were checked, water's binding among O on Ru and CO's barrier to burning among O on Rh (with 0.44 of a layer, against the measured 0.5), and the mean absolute error was 0.18 eV (20% of the mean size) in rev-vdW-DF2, 0.33 (37%) in r²SCAN+rVV10, 0.18 (21%) in optB88-vdW and 0.27 (30%) in RPBE. These are too few for a pass.", "A lower arrangement may exist. A fragment that is no step's reactant has seldom had such a start.", "Of 161 random states and tops on covered faces, a search twice as long from another seed found one lower by over 0.1 eV for 29 (18%), by 1.12 eV at most, and only a higher one for 25. It found one for 1 of the 2 that had none.", "In 14 random cases with no spin in the narrower cells, VASP's r²SCAN+rVV10 gave the saddles' heights over their two ends within 0.008 eV of this program's on average (1.0% of their mean size), and 0.04 eV at worst."], "search": "The learned potential PET-MAD relaxed 64 starts, and then 32 changes to the lowest. Some were set aside, as a spectator rose out of contact with the slab (18 starts); it bonded to a spectator (18 starts); it broke up (7 starts). Another learned potential relaxed the lowest again. DFT relaxed 3 of the proposed structures.", "reaction": "2 SiH4(g) → SiH3SiH2* + 1.5 H2(g)", "its_energy_eV": {"covered": {"rev-vdW-DF2": 0.64, "r²SCAN+rVV10": 0.66, "optB88-vdW": 0.72, "RPBE": 1.91, "range": "1.27 eV, 129% of their mean size (0.08 eV without RPBE)", "signs": "agree"}, "clean": {"rev-vdW-DF2": -1.93, "r²SCAN+rVV10": -2.07, "optB88-vdW": -1.66, "RPBE": -1.08}}, "rise_from_the_clean_face_eV": {"rev-vdW-DF2": 2.57, "r²SCAN+rVV10": 2.73, "optB88-vdW": 2.38, "RPBE": 2.99, "range": "0.61 eV, 23% of their mean size (0.35 eV without RPBE)", "signs": "agree"}, "in_rev-vdW-DF2": {"bonded": "Si to 1 Si", "bonded_on_the_clean_face": "Si to 2 Mo and 1 Si; H to 1 Mo (×2); Si to 2 Mo and 2 Si", "bonds_to_the_slab_Å": {"Si1–Si(s)": [2.4]}, "own_bonds_Å": {"Si1–H2": 1.49, "Si1–H3": 1.5, "Si1–Si4": 2.37, "Si4–H5": 1.5, "Si4–H6": 1.49, "Si4–H7": 1.49}, "bader_charge_e": 0.23, "bader_charges_e": {"Si1": 1.36, "H2": -0.63, "H3": -0.62, "Si4": 2.04, "H5": -0.64, "H6": -0.64, "H7": -0.64}, "work_function_eV": {"the_layer_alone": 5.84, "with_it": 5.55}, "wavenumbers_cm-1": "66 73 117 137 168 230 376 424 499 508 659 694 837 894 912 921 2136 2145 2159 2165 2186", "to_the_nearest_spectators_Å": ["H2–Cl(l) 2.76", "H3–Cl(l) 2.77", "Si1–Cl(l) 3.19"], "structure_Å": "Si1 0.00 0.00 2.32; H2 0.97 -1.14 2.36; H3 0.77 1.23 2.69; Si4 -1.61 -0.40 4.01; H5 -1.13 0.40 5.17; H6 -3.00 0.01 3.68; H7 -1.59 -1.85 4.37; Si(s) -0.45 0.28 -0.02; Cl(l) 2.82 -3.15 1.98; Cl(l) 0.75 3.73 1.51; Cl(l) -2.31 2.10 1.69"}, "run_times": ["a search for a fragment's layers with the learned potential PET-MAD (92 atoms): 3,029 s on 16 vCPUs (AMD EPYC).", "anneals by molecular dynamics, and relaxations with a learned potential, and not DFT (84 atoms): 100 s on one shared H100.", "relaxations with a learned potential, and not DFT, 2 runs (84 to 91 atoms): 2 to 3 s each on one shared H100.", "rev-vdW-DF2 relaxation of a slab in our DFT code, 8 runs (84 to 91 atoms): 75 to 170 s each on 16 vCPUs (AMD EPYC).", "rev-vdW-DF2 single point on a slab in our DFT code, with a search for lower electronic states, 5 runs (84 to 91 atoms): 36 to 416 s each on 16 vCPUs (AMD EPYC).", "a search for a fragment's poses with the learned potential PET-MAD (79 atoms): 148 s on 16 vCPUs (AMD EPYC).", "a search for a fragment's poses among spectators with the learned potential PET-MAD (91 atoms): 289 s on 16 vCPUs (AMD EPYC).", "r²SCAN+rVV10 single point on a slab in our DFT code, with a search for lower electronic states, 2 runs (84 to 91 atoms): 141 to 524 s each on 16 vCPUs (AMD EPYC, Intel Xeon).", "optB88-vdW single point on a slab in our DFT code, with a search for lower electronic states, 2 runs (84 to 91 atoms): 87 to 96 s each on 16 vCPUs (AMD EPYC, Intel Xeon).", "RPBE single point on a slab in our DFT code, with a search for lower electronic states, 2 runs (84 to 91 atoms): 41 to 47 s each on 16 vCPUs (AMD EPYC).", "rev-vdW-DF2 force constants of an adsorbate by finite differences in our DFT code, 2 runs (91 atoms): 327 to 514 s each on 16 vCPUs (AMD EPYC)."]}